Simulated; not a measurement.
{"formula": "Ti3Co2Zn3", "space_group": "P-62m", "property": "plasma frequency and Fermi velocity", "method": {"name": "r²SCAN", "program": "The DFT code and BoltzTraP2 26.3.1", "known_error": "In our tests on 28 metals, its plasma frequencies missed the measured ones by 13% in the median and were mostly too high, most of all in the magnets Fe and FeSn, at 1.7 and 2.6 times the measured."}, "notes": ["BoltzTraP2 interpolated the bands from 216 irreducible k-points. The sums over the Fermi surface are at 300 K, without spin–orbit coupling. The plasma frequency is Drude's, unscreened. All electrons are taken to have one mean free path λ, which isn't calculated. Correlations that make electrons heavier are left out.", "These are the figures of the magnetic order that is given, and can change much with that order.", "The remaining notes are on the crystal's structure and ground state.", "r²SCAN puts the magnetic metals Cr, Fe and Co too low in energy beside many of their compounds, so one that has been made can seem unstable, most of all where that element is among its competing phases.", "r²SCAN can give a metal moments that are too large, or that the real one lacks, and can choose the wrong order."], "values": {"plasma_frequency_eV": 3.25, "rms_fermi_velocity_1e5_m_per_s": 3.29, "resistivity_times_mean_free_path_1e-16_ohm_m2": 16.0, "lowest_plasma_frequency_eV": 2.83, "highest_plasma_frequency_eV": 3.94, "resistivity_times_mean_free_path_along_best_axis_1e-16_ohm_m2": 12.2, "resistivity_times_mean_free_path_along_worst_axis_1e-16_ohm_m2": 19.1}, "structure": {"cell": {"a": 6.656, "c": 2.927}, "sites": [["Ti", "3f", 0.4252, 0, 0], ["Co", "2d", "1/3", "2/3", 0.5], ["Zn", "3g", 0.7732, 0, 0.5]], "relaxed_in": "r²SCAN", "starting_structure": "a calculated one from the Alexandria database"}, "ground_state": {"method": "r²SCAN", "program": "dft", "energy_above_hull_meV_per_atom": 65, "magnetic_order": "antiferromagnetic"}, "notes_on_the_results": {"notes": ["The plasma frequency is 2.83 eV in the ab plane and 3.94 along c, with a root mean square of 3.25. On their own k-mesh, these sums have 0.52 states per eV and atom at the Fermi level.", "The resistivity times λ is 19.1 × 10⁻¹⁶ Ω m² in the ab plane and 12.2 along c, with a harmonic mean of 16.0."]}, "run_times": {"this_property": ["r²SCAN single point with band energies, 3 runs (8 atoms, 1,088 k-points, spin-polarised): from 20 s (bands at 81 k-points) to 41 s (bands at 320 k-points) on 16 vCPUs (AMD EPYC), summing to 84 s.", "BoltzTraP2, band interpolation and Boltzmann transport, 2 runs (8 atoms, 10 bands): 6 s (81 irreducible k-points) and 6 s (216 irreducible k-points) on 4 vCPUs (AMD EPYC).", "Together these used 23 vCPU-minutes."]}}